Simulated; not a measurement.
{"formula": "NH4TlCl4", "space_group": "I4_1/a", "property": "electric field gradients and quadrupole couplings", "method": {"name": "r²SCAN+rVV10", "program": "dft", "known_error": "In our tests on 74 crystals, 83 quadrupole couplings of various elements lay typically 10% from the measured ones, and within 25% four times in five, though small ones can be far off."}, "notes": ["The gradients are for atoms at rest. Vzz is the tensor's principal value of largest size. A coupling is the size of eQVzz/h, for the isotope's tabulated quadrupole moment Q (Stone, IAEA, INDC(NDS)-0833, 2021).", "Spin–orbit coupling is left out, which can move the gradients at and beside Tl. In our tests it moved some heavy elements' by next to nothing, and Bi's in Bi₂Se₃ by over half.", "We haven't compared a gradient at Tl with measurement, so the known error doesn't cover it.", "Our tests had no ²H, and no ¹⁴N in a molecule. Where water or a CH₃, NH₃ or NH₄ group turns, a measured coupling is an average, and can be far smaller.", "The remaining notes are on the crystal's structure and ground state.", "In a crystal of molecules, the gap in r²SCAN+rVV10 was typically 35 to 45% narrower than by G₀W₀ in our tests."], "structure": {"origin_choice": 2, "cell": {"a": 7.06, "c": 14.838}, "sites": [["Tl", "4a", 0, 0.25, 0.125], ["N", "4b", 0, 0.25, 0.625], ["H", "16f", -0.0471, 0.1415, 0.6651], ["Cl", "16f", 0.1779, 0.0133, 0.2126]], "relaxed_in": "r²SCAN+rVV10", "starting_structure": "a measured one from the Crystallography Open Database"}, "values": {"sites": {"Tl": {"Vzz_1e21_V_per_m2": 7.99, "asymmetry": 0.0}, "N": {"Vzz_1e21_V_per_m2": 0.081, "asymmetry": 0.0, "isotope": "14N", "quadrupole_coupling_size_MHz": 0.04, "highest_NQR_line_MHz": 0.03}, "H": {"Vzz_1e21_V_per_m2": 3.04, "asymmetry": 0.01, "isotope": "2H", "quadrupole_coupling_size_MHz": 0.21, "highest_NQR_line_MHz": 0.158}, "Cl": {"Vzz_1e21_V_per_m2": 20.3, "asymmetry": 0.08, "Vzz_axis": "towards a neighbouring Tl", "isotope": "35Cl", "quadrupole_coupling_size_MHz": 40.2, "highest_NQR_line_MHz": 20.1}}}, "ground_state": {"method": "r²SCAN+rVV10", "program": "dft", "energy_above_hull_meV_per_atom": 0, "magnetic_order": "none"}, "notes_on_the_results": {"notes": ["Among the atoms of Cl, Vzz lies along 4 different directions.", "By Löwdin's projections, Cl's p orbital along the axis of Vzz holds 1.60 electrons, and the two across it 1.93 each on average. These counts move charge from anions to cations, so they compare only between sites with like neighbours, and to about 0.03 electron. In our tests such counts followed large changes of a gradient, but not always those of about 10%."]}, "run_times": {"this_property": ["r²SCAN+rVV10 single point with electric field gradients (20 atoms, 128 k-points): 9 s on 16 vCPUs (AMD EPYC).", "r²SCAN+rVV10 single point (20 atoms, 128 k-points): 11 s on 16 vCPUs (AMD EPYC).", "Together these used 5.3 vCPU-minutes."]}}